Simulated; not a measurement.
{"formula": "Ti5NbNi4", "space_group": "P4/mmm", "property": "Bader charges", "method": {"name": "r²SCAN, with Bader's analysis of the density", "program": "our DFT code", "known_error": "In our tests on over 100 crystals, our DFT code's and VASP's mean charges of an element differed by 0.01 e in the median, and by about 0.3 e at most, in perchlorates, where our DFT code's match a calculation with all the electrons."}, "notes": ["Sites are numbered by element in the order of the structure's list, and are given only where an element's atoms differ by 0.05 e or more.", "A Bader charge is not an oxidation state: in a salt it's usually smaller, and in an alloy it also counts how the atoms share the space.", "Our own script averages the atoms' charges, and gives any maximum of the density on a bond between two like atoms of a non-metal or metalloid to those atoms.", "Electrons between the atoms, as in an electride, count as an atom's unless the density has a maximum there.", "The remaining notes are on the crystal's structure and ground state.", "r²SCAN can give a metal moments that are too large, or that the real one lacks, and can choose the wrong order."], "caution": "The crystal's structure or ground state is in some doubt; see the notes after the results.", "values": {"mean_charges_e": {"Ti": 1.21, "Nb": -0.65, "Ni": -1.35}, "charges_of_unlike_sites_e": {"Ti1": 1.35, "Ti2": 1.25, "Ti3": 1.09, "Ni1": -1.3, "Ni2": -1.39}, "mean_basin_volumes_Å3": {"Ti": 10.7, "Nb": 21.4, "Ni": 17.0}}, "structure": {"cell": {"a": 2.928, "c": 16.651}, "sites": [["Ti", "1a", 0, 0, 0], ["Ti", "2g", 0, 0, 0.1886], ["Ti", "2g", 0, 0, 0.3773], ["Nb", "1d", 0.5, 0.5, 0.5], ["Ni", "2h", 0.5, 0.5, 0.085], ["Ni", "2h", 0.5, 0.5, 0.2917]], "relaxed_in": "r²SCAN", "starting_structure": "a calculated one from the Alexandria database"}, "ground_state": {"method": "r²SCAN", "program": "our DFT code", "energy_above_hull_meV_per_atom": 63, "magnetic_order": "antiferromagnetic", "kind_of_order_is_decided_in_this_method": false}, "notes_on_the_results": {"notes": ["The remaining notes are on the crystal's structure and ground state.", "The magnetic order is undecided, since the lowest states are too close to rank with confidence."]}, "run_times": {"this_property": ["Our DFT code, r²SCAN single point with Bader charges (10 atoms, 576 k-points, spin-polarised): 3.6 min on 4 vCPUs (AMD EPYC)."]}}